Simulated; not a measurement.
{"formula": "CaSO3", "space_group": "Ama2", "property": "Bader charges", "method": {"name": "r²SCAN, with Bader's analysis of the density", "program": "our DFT code", "known_error": "In our tests on over 100 crystals, our DFT code's and VASP's mean charges of an element differed by 0.01 e in the median, and by about 0.3 e at most, in perchlorates, where our DFT code's match a calculation with all the electrons."}, "notes": ["A Bader charge is not an oxidation state: in a salt it's usually smaller, and in an alloy it also counts how the atoms share the space.", "Our own script averages the atoms' charges, and gives any maximum of the density on a bond between two like atoms of a non-metal or metalloid to those atoms.", "The remaining notes are on the crystal's structure and ground state.", "The gap in r²SCAN is typically 20 to 30% too narrow, by our tests."], "values": {"mean_charges_e": {"Ca": 1.66, "S": 2.59, "O": -1.42}, "mean_basin_volumes_Å3": {"Ca": 12.3, "S": 12.1, "O": 15.1}}, "structure": {"cell": {"a": 8.321, "b": 7.001, "c": 4.793}, "sites": [["Ca", "4a", 0, 0, 0], ["S", "4b", 0.25, 0.0731, 0.4666], ["O", "4b", 0.25, 0.0747, 0.7865], ["O", "8c", 0.1008, 0.1893, 0.3868]], "relaxed_in": "r²SCAN", "starting_structure": "a calculated one from the Alexandria database"}, "ground_state": {"method": "r²SCAN", "program": "our DFT code", "energy_above_hull_meV_per_atom": 142, "magnetic_order": "none"}, "notes_on_the_results": {"notes": ["The remaining notes are on the crystal's structure and ground state.", "Another structure of this formula, one built by analogy with a form of CaSeO₃, in space group P2_1/c, lies 57 meV per atom below the crystal."]}, "run_times": {"this_property": ["Our DFT code, r²SCAN single point with Bader charges (10 atoms, 288 k-points): 33 s on 4 vCPUs (Intel Xeon)."]}}